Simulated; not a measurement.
{"formula": "PtB2S4O16", "space_group": "P-1", "property": "spin–orbit splittings at the band edges", "method": {"name": "r²SCAN with spin–orbit coupling", "program": "dft", "known_error": "In our tests on 11 semiconductors with no atom heavier than tellurium, r²SCAN's split-off energies were typically 5% under the measured ones (in Carrier and Wei, arXiv:cond-mat/0403409), while its gaps are usually too narrow, and its spin splittings have had only one test against measurement (Sakano et al., arXiv:1205.3005)."}, "notes": ["The bands, and so the gap, were made self-consistent with spin–orbit coupling, with no atom moved.", "The crystal has an inversion, which with time reversal keeps every level twofold, so no band's spins are split.", "Coordinates of k are in the reciprocal axes of the conventional cell.", "The remaining notes are on the crystal's structure and ground state.", "In our tests on compounds of Rh, Ir, Pd, Pt or Au with oxygen or a halogen, the gap in r²SCAN+rVV10 was typically 30 to 50% narrower than HSE06's, which may itself be too wide.", "With spin–orbit coupling a gap in r²SCAN+rVV10 is usually too narrow, so it needn't be nearer the real one than the gap without."], "caution": "The crystal's structure or ground state is in some doubt; see the notes after the results.", "values": {"r²SCAN_gap_without_the_coupling_eV": 2.92, "r²SCAN_gap_with_the_coupling_eV": 2.71, "valence_top_at": "near k = (0.5, 0, 0.08)", "conduction_bottom_at": "near k = (0.32, 0.03, −0.37)", "valence_spin_splitting_meV": 0, "valence_spin_splitting_coefficient_α_eV_Å": 0, "conduction_spin_splitting_meV": 0, "conduction_spin_splitting_coefficient_α_eV_Å": 0}, "structure": {"cell": {"a": 5.354, "b": 7.218, "c": 7.866, "alpha": 73.12, "beta": 82.62, "gamma": 98.62}, "sites": [["Pt", "1a", 0, 0, 0], ["B", "2i", 0.0966, 0.2844, 0.4789], ["S", "2i", 0.0713, 0.4258, 0.7651], ["S", "2i", 0.2674, 1.031, 0.3193], ["O", "2i", 0.064, 0.0878, 0.2146], ["O", "2i", 0.1113, 0.4421, 0.3099], ["O", "2i", 0.1184, 0.749, 0.1127], ["O", "2i", 0.1704, 0.8197, 0.4523], ["O", "2i", 0.2068, 0.3709, 0.6076], ["O", "2i", 0.2757, 0.1589, 0.4433], ["O", "2i", 0.2608, 0.515, 0.8416], ["O", "2i", 0.5144, 1.0416, 0.2263]], "relaxed_in": "r²SCAN+rVV10", "starting_structure": "a guess, made by putting other elements into another crystal's structure, and relaxing or resizing it with learned potentials"}, "ground_state": {"method": "r²SCAN+rVV10", "program": "dft", "energy_above_hull_meV_per_atom": 6, "magnetic_order": "none"}, "notes_on_the_results": {"notes": ["Without the coupling, the valence edge at the zone-boundary point k = (0.5, 0, 0) has three levels within 450 meV. With it, the second pair of levels there lies 282 meV lower than the first, and the third 993 meV lower. The closest fit to one threefold level has a split-off energy of 793 meV. That doesn't count as a value, since levels so far apart may be unrelated, and fit by chance.", "Without the coupling, the conduction edge isn't a threefold level that lies clear of the other bands, so it gets no split-off energy.", "The remaining notes are on the crystal's structure and ground state.", "The crystal's relaxation moved far from the starting structure."]}, "run_times": {"this_property": ["r²SCAN single point (23 atoms, 45 k-points): 11 s on 4 vCPUs (AMD EPYC).", "r²SCAN single point (23 atoms, 140 k-points): 14 s on 16 vCPUs (AMD EPYC).", "r²SCAN single point with band energies, 2 runs (23 atoms, 45 k-points): 12 s (bands at 61 k-points) and 16 s (bands at 151 k-points) on 16 vCPUs (AMD EPYC).", "r²SCAN+SOC single point with band energies (23 atoms, 45 k-points, with a search for the band edges over many further k-points): 41 s on 16 vCPUs (AMD EPYC).", "Together these used 23 vCPU-minutes."]}}